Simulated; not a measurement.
{"formula": "CuScSeS", "space_group": "C2/m", "property": "large polarons", "method": {"name": "r²SCAN, by Fröhlich's model and Feynman's solution of it, from the band masses, the Born charges and the vibrations at Γ", "program": "dft", "known_error": "In our tests on six simple semiconductors and halides, the electrons' coupling lay within 20% of the value that follows from measurements in five (listed by Devreese, arXiv:cond-mat/0004497) and was half of it in CuCl (whose measured phonon we took from memory), and holes, edges of d or f bands and compounds of Pb, Bi or Po weren't tested."}, "notes": ["Spin–orbit coupling is left out. Where an edge is made of the levels of Se, other than s levels, it can change that carrier's mass severalfold, and the other values change with the mass.", "Masses are in electron masses, at the polar phonons' energy from each band edge, and α is the Fröhlich coupling. The model leaves out short-range forces, which can trap a carrier whatever its α.", "Here k is in the reciprocal vectors of the cell that is given.", "The remaining notes are on the crystal's structure and ground state.", "r²SCAN puts Cu's and Ag's filled d levels too high, so such a compound's gap is typically 0.6 to 1.1 eV too narrow, and can close."], "caution": "Some of these results are doubtful; see the notes after them.", "structure": {"cell": {"a": 13.948, "b": 3.779, "c": 6.601, "beta": 115.74}, "sites": [["Cu", "4i", 0.0648, 0, 0.3909], ["Sc", "4i", 0.2534, 0, 0.2649], ["Se", "4i", 0.1269, 0, 0.8069], ["S", "4i", 0.3655, 0, 0.6914]], "relaxed_in": "r²SCAN", "starting_structure": "a calculated one, made by putting other elements into a structure from the Materials Project or the Crystallography Open Database and relaxing it with the learned potential PET-OMat"}, "values": {"electron_frohlich_coupling": null, "electron_polaron_binding_meV": null, "electron_polaron_mass_m_e": null, "hole_frohlich_coupling": 0.587, "hole_polaron_binding_meV": 21, "hole_polaron_mass_m_e": 0.47, "mean_longitudinal_polar_phonon_meV": 36}, "ground_state": {"method": "r²SCAN", "program": "dft", "energy_above_hull_meV_per_atom": 1, "magnetic_order": "none"}, "notes_on_the_results": {"notes": ["ε∞ is 9.55 and ε₀ is 17.0, and 1/ε∞ − 1/ε₀, as a mean over directions, is 0.0449. The longitudinal polar modes that screen most lie between 25 and 42 meV.", "Electrons, at the zone-boundary point k = (0.5, 0.5, −0.5): the conductivity mass is 1.0, and α uses ⟨√m⟩² = 1.5. Summed over the polar modes, α is 1.02, and with a mean phonon of 35 meV the length √(ħ/2mω) is 8.5 Å. The polaron is bound by 36.6 meV, and its mass is 1.4. With the band's anisotropy, the coupling adds to the polaron's mass, to first order, as α = 1.58 would in a round band. By direction and band, the masses run from about 0.41 to 130 or more, so one mass stands for them only roughly. The conductivity mass and the polaron's mass are unsure, since they depend on how the band is interpolated and averaged between the calculated directions. The band is no ellipsoid, and by a rough estimate its warping could change the polaron's mass by a tenth to a fifth. Another valley at Γ, 0.10 eV further from the gap, is left out. None of these numbers for the electrons counts as a value, since in some directions their band turns back short of the energy at which its mass is fitted, so that the fitted masses jump from one direction to the next.", "Holes, at Γ: the conductivity mass is 0.41, and α uses ⟨√m⟩² = 0.46. Summed over the polar modes, α is 0.59, and with a mean phonon of 35 meV the length √(ħ/2mω) is 15.3 Å. The polaron is bound by 21.0 meV, and its mass is 0.47. With the band's anisotropy, the coupling adds to the polaron's mass, to first order, as α = 0.73 would in a round band. By direction and band, the masses run from about 0.19 to 1.3 or more, so one mass stands for them only roughly.", "Each band within 0.12 eV of an edge is calculated out to 0.4 Å⁻¹ from it, and interpolated smoothly between the calculated directions. The conductivity mass is from the carriers' mean squared speed in those bands, by Boltzmann's weights. Their kT is set to two fifths of the phonons' energy, so that a parabolic band's current would be carried at that energy.", "For the coupling and the range of masses, a band is taken as a parabola in each direction, which understates α and the polaron's mass where it flattens further out. Where it doesn't reach the phonons' energy, the parabola is fitted where it comes nearest to that, and is rough. In the coupling, a split-off band counts by its Boltzmann factor at 300 K, or is left out if it's over 0.04 eV away and flat in some direction. A polaron's mass is the conductivity mass times the factor that Feynman's whole solution gives for the ellipsoid that best fits its band.", "With so narrow a calculated gap, ε∞ and a light band's mass can be far off, and the polarons' values with them."]}, "run_times": {"this_property": ["r²SCAN DFPT Γ-point phonons, permittivity and Born charges with their ground state (8 atoms, 144 k-points, further k-points of its own for the field's response): 46 s on 16 vCPUs (AMD EPYC).", "r²SCAN single point with band energies (8 atoms, 60 k-points, bands at 189 k-points): 6 s on 16 vCPUs (AMD EPYC).", "r²SCAN single point with band energies, 3 runs (8 atoms, 60 k-points): from 7 s (bands at 5 k-points) to 16 s (bands at 105 k-points) on 4 vCPUs (AMD EPYC), summing to 31 s.", "Together these used 16 vCPU-minutes."]}}